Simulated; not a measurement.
{"formula": "CaCu2GeSi", "space_group": "I4mm", "property": "Bader charges", "method": {"name": "r²SCAN, with Bader's analysis of the density", "program": "our DFT code", "known_error": "In our tests on over 100 crystals, our DFT code's and VASP's mean charges of an element differed by 0.01 e in the median, and by about 0.3 e at most, in perchlorates, where our DFT code's match a calculation with all the electrons."}, "notes": ["A Bader charge is not an oxidation state: in a salt it's usually smaller, and in an alloy it also counts how the atoms share the space.", "Our own script averages the atoms' charges, and gives any maximum of the density on a bond between two like atoms of a non-metal or metalloid to those atoms.", "Electrons between the atoms, as in an electride, count as an atom's unless the density has a maximum there."], "values": {"mean_charges_e": {"Ca": 1.39, "Cu": -0.21, "Ge": -0.66, "Si": -0.31}, "mean_basin_volumes_Å3": {"Ca": 13.2, "Cu": 15.0, "Ge": 21.2, "Si": 18.7}}, "structure": {"cell": {"a": 4.072, "c": 10.021}, "sites": [["Ca", "2a", 0, 0, 0], ["Cu", "4b", 0, 0.5, 0.2455], ["Ge", "2a", 0, 0, 0.3816], ["Si", "2a", 0, 0, 0.6237]], "relaxed_in": "r²SCAN", "starting_structure": "a calculated one from the Open Quantum Materials Database"}, "ground_state": {"method": "r²SCAN", "program": "our DFT code", "energy_above_hull_meV_per_atom": 1, "magnetic_order": "none"}, "run_times": {"this_property": ["Our DFT code, r²SCAN single point with Bader charges (5 atoms, 1,125 k-points): 16 s on 4 vCPUs (AMD EPYC)."]}}